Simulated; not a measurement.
{"formula": "NdZn5", "space_group": "P6/mmm", "property": "optical response and colour of a metal", "method": {"name": "r²SCAN", "program": "our DFT code", "known_error": "In our tests on 21 metals, its reflectance near 633 nm missed the measured one by 4 percentage points in the median, but by 19 to 28 in copper, TiN and AuAl₂, and in an earlier test by 38 in VN."}, "notes": ["The spectrum is that of independent particles, without local fields or spin–orbit coupling. The free electrons' damping isn't calculated, but taken as 0.1 eV. The transitions between bands are smeared by 0.1 eV, and their lifetimes, which would smooth peaks and dips, are left out.", "A reflectance is a flat surface's at normal incidence, and the colour is that of its mirror reflection in daylight. They and ε are means over polarisations. The film is free-standing and has that mean ε, and the sunlight is AM1.5G. The sphere is far smaller than the wavelength, and a value for a range is a mean over photon energy. The dip is the lowest clear local minimum from 390 to 750 nm, and its place is only rough.", "The 4f electrons of Nd are held in the core, so every transition from or to them is missing.", "The lowest plasmon is taken as the first energy at which ε₁ rises through zero with an ε₂ under 2, or under 5 if that zero is sharp. The strongest peak of energy loss can lie far higher. Over 8 eV ε₁ often grazes zero, so the plasmon can be many eV wide, and another zero could have counted. Its energy hasn't been tested against measurement.", "The remaining notes are on the crystal's structure and ground state.", "Nd is calculated as trivalent, with its 4f electrons held in the core, so their moment and levels are left out. Its PAW file is pslibrary's, regenerated with an added f projector that was set by agreement with VASP."], "caution": "The crystal's structure or ground state is in some doubt; see the notes after the results.", "structure": {"cell": {"a": 5.352, "c": 4.166}, "sites": [["Nd", "1a", 0, 0, 0], ["Zn", "2c", "1/3", "2/3", 0], ["Zn", "3g", 0.5, 0, 0.5]], "relaxed_in": "r²SCAN", "starting_structure": "a measured one from the Crystallography Open Database"}, "values": {"unscreened_plasma_energy_of_free_electrons_eV": 4.6, "least_unscreened_plasma_energy_over_polarisations_eV": 4.3, "polarisation_of_plasmon_and_onset": "along c", "lowest_plasmon_eV": 12.74, "interband_onset_eV": null, "reflectance_percent": {"450 nm": 58, "550 nm": 55, "633 nm": 53, "650 nm": 53}, "permittivity_at_633_nm": {"ε1": 5.4, "ε2": 25}, "dip_in_reflectance": {"wavelength_nm": 490, "reflectance_percent": 53}, "interband_ε2": {"0.5 eV": 54, "0.75 eV": 28, "1 eV": 27, "1.25 eV": 27, "1.5 eV": 21, "2 eV": 24, "3 eV": 21, "5 eV": 7.3}, "colour_CIELAB": {"L*": 79, "a*": 1, "b*": -2, "C*": 3}, "sunlight_absorbed_by_an_opaque_piece_percent": 41, "daylight_through_a_10_nm_film_percent": 18, "width_of_hyperbolic_range_eV": 0.0, "absorption_of_a_small_sphere_in_water_um2_per_um3": {"400 to 700 nm": 11, "700 to 1350 nm": 5.4}, "mean_interband_ε2_from_800_to_2500_nm": 28}, "ground_state": {"method": "r²SCAN", "program": "our DFT code", "energy_above_hull_meV_per_atom": 0, "magnetic_order_without_4f_moments": "none"}, "notes_on_the_results": {"notes": ["The free electrons' plasma energy is 4.60 eV (4.3 across c and 5.1 along c). The plasmon is given for light polarised along c, where the crystal conducts best. That polarisation's ε₁ first rises through zero at 1.10 eV, but with an ε₂ of 31 that is too damped to count as a plasmon. The lowest zero that is sharp, or has little loss, is the plasmon at 12.74 eV.", "For light polarised along c, the ε₂ of the transitions between bands is already over 1 at 0.3 eV, the lowest energy that is looked at, so no onset is given. A clear window, in which it stays under 1 just above the plasmon, is looked for only where the plasmon lies under 5 eV.", "At 633 nm, depending on the polarisation, it reflects 56% across c and 48% along c, a contrast of 9 points by the unrounded values.", "The absorption of a small sphere of it in water has no strong, clear peak between 0.5 and 5 eV, but rises to 57 μm² per μm³ by 5 eV. The sphere's plasmon needs ε₁ near −3.5 and a small ε₂.", "From 1.27 eV to 1.88 eV, ε₁ is negative for one polarisation and positive for another, and that is the widest of several such stretches. But to count as hyperbolic it has to be larger in size than ε₂ in both, and no such range is 0.05 eV wide. Within that stretch it comes nearest at 1.61 eV, where ε is 10 + 21i across c and −9.3 + 20i along c.", "The remaining notes are on the crystal's structure and ground state.", "Learned potentials relaxed some other structures of this formula and put them higher, and DFT didn't calculate them, so one may still be lower."]}, "run_times": {"this_property": ["Our DFT code, r²SCAN single point with independent-particle optics (6 atoms, 704 k-points, 37 empty bands): 11 min on 4 vCPUs (AMD EPYC)."]}}